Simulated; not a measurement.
{"formula": "FeCu3Zn4", "space_group": "P4/mmm", "property": "magnetic ground state among collinear orders", "method": {"name": "r²SCAN", "program": "dft", "known_error": "On metals of V to Ni other than oxides and halides in our tests, it told rightly whether a magnet has a net moment or is an antiferromagnet in 82 of 96, made strong magnets' net moments 14% too large on average, and gave moments to 13 of 22 that have no magnetic order. Its competing phases and elements may have used any of our builds. Put on one zero, their energies agreed within 0.13 meV per atom in nine of ten, but about one magnetic run in fifty ended in another state."}, "notes": ["The moments are spins alone, and a site's is that within a sphere whose radius is about 0.4 of its atom's shortest bond.", "A label such as Zn1 counts that element's sites, in the structure's order.", "r²SCAN puts the magnetic metals Cr, Fe and Co too low in energy beside many of their compounds, so one that has been made can seem unstable, most of all where that element is among its competing phases.", "Plain r²SCAN's moments in the antiferromagnetic metals that we tested were about right where the measured ones are large, but 1 to 2 μB too high where those are about 2 μB or less. Plain r²SCAN also gives moments, small or large, to many metals that have no magnetic order."], "caution": "Some of these results are doubtful; see the notes after them.", "values": {"magnetic_order": "antiferromagnetic", "kind_of_order_is_decided_in_this_method": false, "net_moment_μB_per_formula_unit": 0.0, "site_moments_μB": {"Fe": [2.82, -2.82], "Zn1": [0.04, -0.04]}, "list_of_orders": [{"order": "the ground state's order (spins opposed in none of the Fe–Fe pairs at 2.63 Å, none at 3.72 Å and all at 14.45 Å)", "energy_meV_per_magnetic_atom": -7.2}, {"order": "spins opposed in none of the Fe–Fe pairs at 2.63 Å, none at 3.72 Å and half at 14.45 Å", "energy_meV_per_magnetic_atom": -4.7}, {"order": "parallel spins", "energy_meV_per_magnetic_atom": 0}, {"order": "spins opposed in 1/4 of the Fe–Fe pairs at 2.63 Å, half at 3.72 Å and all at 14.45 Å", "energy_meV_per_magnetic_atom": 123}, {"order": "spins opposed in all of the Fe–Fe pairs at 2.63 Å, none at 3.72 Å and none at 14.45 Å", "energy_meV_per_magnetic_atom": 438}]}, "structure": {"cell": {"a": 2.638, "c": 14.35}, "sites": [["Fe", "1a", 0, 0, 0], ["Cu", "1b", 0, 0, 0.5], ["Cu", "2g", 0, 0, 0.2529], ["Zn", "2h", 0.5, 0.5, 0.1287], ["Zn", "2h", 0.5, 0.5, 0.3763]], "relaxed_in": "r²SCAN", "starting_structure": "a calculated one from the Alexandria database"}, "ground_state": {"method": "r²SCAN", "program": "dft", "energy_above_hull_meV_per_atom": 31}, "notes_on_the_results": {"notes": ["By their coarse meshes of k-points, the list's energies can be several meV off.", "The magnetic order is undecided, since the lowest states are too close to rank with confidence. One of them has a net moment of 2.5 μB per formula unit, and the values are for another. Spins are parallel out to 14.21 Å, and opposed in all of the Fe–Fe pairs at 14.35 Å and in all at 14.59 Å. The spins form alternating (001) layers, 14.4 Å apart.", "This is the lowest state found from ten collinear starts. The list's distances and energies, per Fe, are from rougher runs with fewer k-points, on the structure relaxed from parallel spins. With the two compared states relaxed and with the full k-points, this state lies 0.6 meV per Fe below parallel spins. The list leaves out further states, from +189 up."]}}